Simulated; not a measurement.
{"formula": "Sr2La2MgMnO8", "space_group": "Pmm2", "property": "band gap", "method": {"name": "HSE06, without phonons or spin–orbit coupling", "program": "dft", "known_error": "In our tests on 44 magnetic insulators of 3d metals, HSE06 missed the measured gap, mostly an edge of absorption, by 0.7 eV on average, and was usually too wide."}, "notes": ["Whether the gap is direct is judged in the zone of the magnetic cell, which is twice as large as the crystal's primitive cell and folds its bands.", "Excitations within a partly filled d shell can absorb light far below this gap.", "The remaining notes are on the crystal's structure and ground state.", "r²SCAN+U can choose the wrong magnetic order, or give one to a crystal that really has none."], "structure": {"cell": {"a": 5.441, "b": 5.442, "c": 12.533}, "sites": [["Sr", "1a", 0, 0, 0], ["Sr", "1a", 0, 0, 0.2821], ["Sr", "1b", 0, 0.5, 0.4975], ["Sr", "1c", 0.5, 0, 0.7846], ["La", "1b", 0, 0.5, 0.7786], ["La", "1c", 0.5, 0, 0.5031], ["La", "1d", 0.5, 0.5, -0.0001], ["La", "1d", 0.5, 0.5, 0.2816], ["Mg", "1c", 0.5, 0, 0.1391], ["Mg", "1d", 0.5, 0.5, 0.6413], ["Mn", "1a", 0, 0, 0.6413], ["Mn", "1b", 0, 0.5, 0.1435], ["O", "1a", 0, 0, 0.4837], ["O", "1a", 0, 0, 0.7979], ["O", "1b", 0, 0.5, 0.2978], ["O", "1b", 0, 0.5, 0.9757], ["O", "1c", 0.5, 0, 0.3179], ["O", "1c", 0.5, 0, 0.9748], ["O", "1d", 0.5, 0.5, 0.4672], ["O", "1d", 0.5, 0.5, 0.8144], ["O", "4i", 0.2408, 0.2446, 0.6413], ["O", "4i", 0.2459, 0.263, 0.1424]], "relaxed_in": "r²SCAN+U (U = 1.7 eV on Mn)", "starting_structure": "a calculated one from the Materials Project"}, "values": {"band_gap_eV": 3.75, "gap_type": "indirect, but nearly direct", "least_direct_gap_eV": 3.77, "sizes_of_the_largest_moments_within_atomic_spheres_μB": {"Mn": 2.57}}, "ground_state": {"method": "r²SCAN+U", "program": "dft", "energy_above_hull_meV_per_atom": 0, "band_gap_eV": 2.62, "magnetic_order": "antiferromagnetic"}, "run_times": {"this_property": ["HSE06 single point with band energies (56 atoms, 8 k-points, bands at 5 k-points, spin-polarised): 2.4 min on 32 vCPUs (AMD EPYC)."]}}